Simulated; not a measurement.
{"formula": "NaNbO3", "space_group": "Pbcm", "property": "a calculation that gave no result", "of": "the paramagnet's gap, local moments and mass enhancement, from its d electrons' repulsion", "method": {"name": "DFT+DMFT, starting from the crystal as relaxed in r²SCAN", "program": "Quantum ESPRESSO 7.5", "settings": {"double_counting": "following", "kelvin": 600, "anion_u": true}, "in_general": "Dynamical mean-field theory solves open d shells' density–density repulsion by quantum Monte Carlo, without magnetic order, spin–orbit coupling or correlations between atoms. It starts from DFT, with a fixed U lowering anions' p levels. U is from linear response (±0.5 eV), and J 70% of the atom's. Gaps are mostly within 1 eV of measurement (Fe₂O₃'s is nearly doubled), γ within about threefold. Some Mott insulators stay metallic. Its bands are r²SCAN's, or PBEsol's if that loop fails, lets a d count run away or loses a high spin. In our tests its gaps on r²SCAN's and PBEsol's bands differed by up to about 0.8 eV, either way. On r²SCAN's its γ was lower in 9 of 10 metals, typically by 15%, and so further below measurement in 8. On r²SCAN's bands over a third of the high-spin oxides of Mn, Fe and Co didn't settle, and so got no values. On PBEsol's, the fluoride MnF₂'s gap is 2 to 4 eV too narrow. Quantum ESPRESSO gives the bands and U. TRIQS gives the orbitals and lattice sums, and w2dynamics the Monte Carlo, which TRIQS repeats. Our own scripts run the loop, fit the self-energy, and derive gaps, masses and γ."}, "notes": ["Its times may leave out other runs that it had begun."], "structure": {"cell": {"a": 5.503, "b": 5.579, "c": 15.452}, "sites": [["Na", "4c", 0.2582, 0.25, 0], ["Na", "4d", 0.2598, 0.2034, 0.25], ["Nb", "8e", 0.2438, 0.724, 0.1252], ["O", "4c", 0.6827, 0.25, 0], ["O", "4d", 0.1812, 0.7752, 0.25], ["O", "8e", 0.0411, 0.0449, 0.1079], ["O", "8e", 0.4579, 0.0337, 0.6428]], "relaxed_in": "r²SCAN", "starting_structure": "a measured one from the Crystallography Open Database"}, "notes_on_the_results": {"notes": ["In PBEsol without spin, the d shell of Nb has under 0.25 states in the nearest 1.5 eV of the filled bands or of the empty ones. That is this method's cut-off, so it finds no open shell to correlate."]}, "run_times": {"this_calculation": ["Quantum ESPRESSO, PBEsol ground state with its orbital projections (40 atoms): 2.1 min on 16 vCPUs (AMD EPYC)."]}}